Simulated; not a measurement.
{"formula": "RbTa(PO4)2", "space_group": "P-3", "property": "refractive index and optical absorption", "method": {"name": "r²SCAN by independent particles, moved to HSE06's gap, without excitons, local fields, phonons or spin–orbit coupling", "program": "dft", "known_error": "In our tests on 54 crystals with direct gaps over 1.2 eV, it missed the refractive index measured below the gap by 3% on average, while Abbe numbers were about a quarter too high, and absorption near the edge was often only half the measured."}, "notes": ["The onsets share the error of HSE06's gap. In our tests on 35 oxides of early transition metals to which it gave over 4 eV, HSE06's gap was always wider than the measured one, mostly an edge of absorption, by 1.0 eV on average.", "The remaining notes are on the crystal's structure and ground state.", "In a wide-gap oxide of Ti, V, Nb, Ta, Mo or W, the gap in r²SCAN is typically 0 to 15% below the measured edge of absorption, by our tests.", "With spin–orbit coupling a gap in r²SCAN is usually too narrow, so it needn't be nearer the real one than the gap without."], "caution": "Some of these results are doubtful; see the notes after them.", "values": {"refractive_index_at_long_wavelengths": 1.67, "electronic_permittivity": 2.79, "refractive_index_at_589_nm": 1.7, "refractive_index_at_589_nm_by_polarisation": {"across c": 1.69, "along c": 1.71}, "birefringence_at_long_wavelengths": 0.014, "birefringence_at_589_nm": 0.014, "abbe_number": 37, "onset_of_direct_absorption_at_1_per_μm_eV": 5.44, "onset_above_band_gap_eV": 0.06, "onset_of_direct_absorption_at_10_per_μm_eV": 5.5, "direct_absorption_at_589_nm_per_μm": 0, "efficiency_of_an_ideal_solar_cell_0.5_μm_thick_by_direct_absorption_percent": 0.0}, "structure": {"cell": {"a": 5.052, "c": 8.55}, "sites": [["Rb", "1a", 0, 0, 0], ["Ta", "1b", 0, 0, 0.5], ["P", "2d", "1/3", "2/3", 0.2947], ["O", "2d", "1/3", "2/3", 0.122], ["O", "6g", 0.097, 0.352, 0.3659]], "relaxed_in": "r²SCAN", "starting_structure": "a calculated one from the Open Quantum Materials Database"}, "ground_state": {"method": "r²SCAN", "program": "dft", "energy_above_hull_meV_per_atom": 0, "magnetic_order": "none"}, "notes_on_the_results": {"notes": ["Every transition is moved up by 1.14 eV, which makes the least direct gap 5.42 eV, as in HSE06. The band gap in HSE06 is 5.38 eV, and without phonons nothing is absorbed between the two.", "The transition across r²SCAN's least direct gap, at A, is forbidden or nearly so: its Kane energy 2|p|²/m is under 0.01 eV. The first transition at that point whose mean Kane energy is 1 eV or more lies 0.36 eV higher. But absorption is strong just above that gap, so the transition across the least direct gap doesn't describe the edge.", "The polarisations' onsets lie close together: their spread, from where one reaches 1 per μm to where all do, is 0.01 eV.", "Up to 12 eV, the mean ε₂, smoothed by 0.1 eV, has 5 peaks, of which the lowest in energy and the most prominent are 3.0 at 6.1 eV, 2.0 at 7.2 eV, 1.8 at 8.0 eV and 2.7 at 11.2 eV.", "Spin–orbit coupling, which is left out, narrows the least direct gap by 0.12 eV, and may move the onsets by as much."]}, "run_times": {"this_property": ["HSE06 single point with band energies (12 atoms, 36 k-points, bands at 4 k-points): 9 s on 16 vCPUs (Intel Xeon).", "r²SCAN single point with independent-particle optics (12 atoms, 150 k-points, 75-point k-mesh for the optics, 85 bands, k·p interpolation between the k-points): 38 s on 4 vCPUs (Intel Xeon).", "r²SCAN single point with independent-particle optics (12 atoms, 150 k-points, 1 k-point for the optics, 28 empty bands): 18 s on 4 vCPUs (Intel Xeon).", "Together these used 6.1 vCPU-minutes."]}}